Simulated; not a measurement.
{"formula": "Fe2(TeO3)3", "space_group": "Pnma", "property": "effective masses", "method": {"name": "r²SCAN+U without spin–orbit coupling or phonons, as the bare bands' conductivity masses, averaged over each edge's carriers at 300 K", "program": "The DFT code and BoltzTraP2 26.3.1"}, "notes": ["A carrier's mass is the harmonic mean over directions.", "The distance to the next band is the least at one k-point, among the states within 0.1 eV of the edge.", "The moments are held in their order, which a real crystal may have lost at 300 K. Another order, even of nearly the same energy, can halve or double a heavy mass.", "These masses can depend strongly on the U, and with the same U two codes differed by a quarter in one of our tests. Real carriers in such a crystal may hop as small polarons, which are left out.", "Coordinates of k are in the reciprocal axes of the conventional cell.", "The remaining notes are on the crystal's structure and ground state.", "In our tests on oxides, the gap in r²SCAN with a U missed measured ones by 0.5 eV on average, and was about as often too wide as too narrow.", "r²SCAN+U can choose the wrong magnetic order, or give one to a crystal that really has none."], "caution": "Some of these results are doubtful; see the notes after them.", "values": {"electron_mass_mₑ": 4.8, "electron_masses_by_direction_mₑ": {"along b": 1.9, "along a": 16, "along c": 44}, "electron_density_of_states_mass_mₑ": 5.2, "effective_density_of_conduction_states_at_300_K_per_cm3": 3e+20, "conduction_bottom_at": "zone-boundary point k = (0, 0, 0.5)", "distance_to_the_next_conduction_band_of_its_spin_eV": 0.0, "hole_mass_mₑ": 3.1, "hole_masses_by_direction_mₑ": {"along b": 2.4, "along c": 2.8, "along a": 4.9}, "hole_density_of_states_mass_mₑ": 2.7, "effective_density_of_valence_states_at_300_K_per_cm3": 1.1e+20, "valence_top_at": "zone-boundary point k = (0, 0.5, 0.5)", "distance_to_the_next_valence_band_of_its_spin_eV": 0.0}, "structure": {"cell": {"a": 9.577, "b": 7.555, "c": 11.127}, "sites": [["Fe", "8d", 0.2261, 0.0556, 0.0579], ["Te", "4c", 0.0375, 0.25, 0.4893], ["Te", "4c", 0.0348, 0.25, 0.8372], ["Te", "4c", 0.3891, 0.25, 0.3209], ["O", "4c", 0.08, 0.25, 0.0069], ["O", "4c", 0.2587, 0.25, 0.1888], ["O", "4c", 0.3488, 0.25, 0.9622], ["O", "8d", 0.0933, 0.5647, 0.1568], ["O", "8d", 0.0972, 0.0661, 0.5934], ["O", "8d", 0.1983, 0.5645, 0.9031]], "relaxed_in": "r²SCAN+U (U = 2.5 eV on Fe)", "starting_structure": "a calculated one from the Materials Project"}, "ground_state": {"method": "r²SCAN+U", "program": "dft", "energy_above_hull_meV_per_atom": 5, "magnetic_order": "antiferromagnetic"}, "notes_on_the_results": {"on_the_method": {"known_error": "We have no test on magnets or on bands as narrow as its electrons' and holes', whose masses depend strongly on the functional and the U, and whose real carriers often hop as small polarons."}}, "run_times": {"this_property": ["r²SCAN+U single point with band energies, 7 runs (56 atoms, 54 k-points, spin-polarised): from 1.8 min (bands at 20 k-points) to 8.3 min (bands at 160 k-points) on 16 vCPUs (AMD EPYC), summing to 45 min.", "BoltzTraP2, band interpolation and Boltzmann transport (56 atoms, 36 bands, 198 irreducible k-points): 8 s on 4 vCPUs (AMD EPYC).", "Together these used 12 vCPU-hours."]}}